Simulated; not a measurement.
{"formula": "CdTe", "space_group": "P6_422", "property": "self-trapping of a carrier as a small polaron", "of": {"carrier": "hole"}, "method": {"name": "r²SCAN+rVV10 supercell at one k-point, searched from several distortions in PBEsol, with the carrier's self-interaction avoided by taking its energy from an orbital of the distorted, neutral cell and its forces from a run with a twentieth of it", "program": "VASP 6.6.1, with our DFT code for the permittivities", "known_error": "In 34 cases in oxides and halides, of which only three were free holes, it agreed with measurement on whether a carrier traps itself."}, "notes": ["The values leave out spin–orbit coupling.", "The remaining notes are on the crystal's structure and ground state.", "A real form can lie above another if it is made at high pressure or temperature. DFT can also misrank two forms, as r²SCAN puts rutile above anatase, and hcp Co above bcc.", "Without spin–orbit coupling, a narrow gap in r²SCAN+rVV10 of a compound of Sb, Te, Hg or Tl can be too wide as well as too narrow."], "caution": "Some of these results are doubtful; see the notes after them.", "structure": {"cell": {"a": 4.526, "c": 10.426}, "sites": [["Cd", "3c", 0.5, 0, 0], ["Te", "3d", 0.5, 0, 0.5]], "relaxed_in": "r²SCAN+rVV10", "starting_structure": "a calculated one from the Materials Project"}, "values": {"trapping_energy_eV": 0.0}, "ground_state": {"method": "r²SCAN+rVV10", "program": "our DFT code", "energy_above_hull_meV_per_atom": 72, "magnetic_order": "none"}, "notes_on_the_results": {"notes": ["The supercell has 54 atoms, and its images lie 13.0 Å apart. In that cell, at one mean-value k-point, away from Γ, VASP relaxed three starting distortions with PBEsol, in which none bound the hole, and then the likeliest of them with r²SCAN+rVV10. In r²SCAN+rVV10, at that k-point, the undistorted cell's highest filled orbital is 83% on Te and 17% on Cd, counting only what lies within spheres about the atoms.", "No self-trapped hole was found. From the likeliest starting structure it spread too far to count as localised in both functionals, even when the forces that it exerts on the atoms were artificially increased. So the trapping energy is given as 0. A large polaron, wider than the cell, isn't ruled out.", "A starting distortion around a single atom was calculated for Te, and for no other element. The valence-band top is mixed with Cd's 4d levels, which r²SCAN+rVV10 puts too high. That favours a free hole, so a hole that would trap itself may have been missed.", "The remaining notes are on the crystal's structure and ground state.", "The crystal's relaxation began in space group P3_121 with 6 atoms in the primitive cell, and ended within 0.03 Å of the higher symmetry of space group P6_422.", "The crystal lies 72 meV per atom above another structure of this formula, a measured one (COD 9008840) in space group F-43m."]}, "run_times": {"this_property": ["Our DFT code, r²SCAN single point, 2 runs (6 atoms): 9 s (75 k-points) and 12 s (243 k-points) on 4 vCPUs (AMD EPYC).", "Our DFT code, r²SCAN single point with band energies, 2 runs (6 atoms, 144 k-points): 11 s (bands at 6 k-points) and 19 s (bands at 70 k-points) on 4 vCPUs (AMD EPYC).", "Our DFT code, r²SCAN DFPT Γ-point phonons, permittivity and Born charges with their ground state (6 atoms, 144 k-points, further k-points of its own for the field's response): 56 s on 16 vCPUs (AMD EPYC)."]}}